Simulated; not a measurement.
{"formula": "Y3Al5O12", "space_group": "Ia-3d", "property": "core-level shift in X-ray photoemission", "of": {"line": "O 1s", "reference": "IrO₂, in space group 136"}, "method": {"name": "r²SCAN without spin–orbit coupling, with a core electron taken out of one atom in a supercell of 80 atoms, and the valence electrons relaxed (ΔSCF). Our own script subtracts the reference crystal's result", "program": "VASP 6.6.1, with our DFT code and pydefect 0.10.1 for a charged supercell's images", "known_error": "In our tests on 16 lines of oxides with a gap, 11 shifts were 0.4 to 1.5 eV above the measured ones, by 1.1 on average, and the others, which were Ti's and those of the narrow-gap Bi₂O₂Se, were up to 0.8 below them."}, "notes": ["The hole leaves the supercell charged. The screening part includes a correction of +0.64 eV for its periodic images, with the electrons' permittivity of 3.4 that our DFT code gives in r²SCAN.", "Counted from the valence band's top, as the known error's measurements of such crystals are too, a shift tells as much of that top as of the atom's charge. Counted from the Fermi level, as most spectra are, the line would lie higher by up to that top's real distance from the conduction band. The top is r²SCAN's, whose error differs between kinds of state, so a small shift between two crystals with unlike tops may be the functional's.", "A positive shift is a higher binding energy than the reference's. The initial-state part is from the level's depth in the ground state, and the screening part is positive where the hole is screened less well than in the reference. Satellites, vibrations and surfaces are left out.", "The level's depth is from the crystal's own cell, and the screening part from two runs of the supercell with the same settings, with the hole and without. There the hole's atom is a species of its own, and the others may have softer PAW files.", "The reference was calculated at its measured structure.", "The remaining notes are on the crystal's structure and ground state.", "The gap in r²SCAN is typically 20 to 30% too narrow, by our tests."], "values": {"binding_energy_from_the_valence_band_top_eV": 528.08, "binding_energy_shift_eV": -1.92, "initial_state_part_eV": -4.27, "screening_part_eV": 2.35, "counted_from": "the valence band's top", "reference_counted_from": "the Fermi level"}, "structure": {"cell": {"a": 12.01}, "sites": [["Y", "24c", 0.125, 0, 0.25], ["Al", "16a", 0, 0, 0], ["Al", "24d", 0.375, 0, 0.25], ["O", "96h", 0.0307, 0.0504, 0.6489]], "relaxed_in": "r²SCAN", "starting_structure": "a measured one from the Crystallography Open Database"}, "ground_state": {"method": "r²SCAN", "program": "our DFT code", "energy_above_hull_meV_per_atom": 0, "magnetic_order": "none"}, "run_times": {"this_property": ["Our DFT code, r²SCAN DFPT permittivity and Born charges with their ground state (80 atoms, 3×3×3 k-mesh, 3×3×3 k-mesh for the density and further k-points of its own for the field's response): 47 s on 16 vCPUs (AMD EPYC).", "pydefect, image-charge correction: 2 s on 4 vCPUs (AMD EPYC).", "Its runs, timed or not, include those on its reference."]}}